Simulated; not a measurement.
{"formula": "LaOS", "space_group": "Cmce", "property": "Seebeck coefficient against doping and temperature", "of": {"carriers": "electrons"}, "method": {"name": "Boltzmann equation at a constant relaxation time, on HSE06's bands with spin–orbit coupling, as our own script fitted them to its levels and r²SCAN's", "program": "The DFT code and BoltzTraP2 26.3.1", "known_error": "In our only tests with gaps over 1 eV in r²SCAN, on three oxides and TiCoSb, whose gaps reach 2.2 eV, it fell short of all 14 measured coefficients, typically by a third."}, "notes": ["BoltzTraP2 interpolated the bands from 517 k-points that symmetry leaves distinct, and misses further points near the edges by about 1 meV.", "Each mass is that of one parabolic band with as many electrons and the same conductivity or Seebeck coefficient.", "While one sign of carrier conducts, the coefficient depends on how the relaxation time changes with energy, and not on its length. The second set of values has scattering in proportion to the density of states, which in doped crystals missed measurements by more, nearly always falling short, and sometimes had the wrong sign.", "Doping only moves the Fermi level in the static crystal's bands, which is crude at 10²¹ per cm³. Phonon drag and polarons are left out, and whether the crystal can be so doped or so heated isn't calculated.", "The remaining notes are on the crystal's structure and ground state.", "The gap in r²SCAN is typically 20 to 30% too narrow, by our tests."], "caution": "Some of these results are doubtful; see the notes after them.", "values": {"net_doping_per_cm3": [1e+18, 1e+19, 1e+20, 1e+21], "seebeck_coefficient_microvolt_per_K": {"300 K": [-678, -480, -287, -116], "600 K": [-755, -557, -359, -164], "900 K": [-785, -586, -388, -189]}, "seebeck_coefficient_with_scattering_by_density_of_states_microvolt_per_K": {"300 K": [-611, -414, -224, -94], "600 K": [-732, -534, -340, -169], "900 K": [-788, -589, -392, -203]}, "seebeck_coefficient_by_axis_microvolt_per_K": {"a": {"300 K": [-632, -434, -239, -66], "600 K": [-699, -500, -303, -108], "900 K": [-730, -532, -333, -134]}, "b": {"300 K": [-680, -483, -289, -117], "600 K": [-756, -558, -360, -165], "900 K": [-786, -587, -389, -189]}, "c": {"300 K": [-679, -481, -287, -116], "600 K": [-756, -557, -360, -165], "900 K": [-786, -587, -389, -189]}}, "conductivity_over_relaxation_time_1e18_per_ohm_m_s": {"300 K": [0.045, 0.45, 4.4, 42], "600 K": [0.041, 0.41, 4.0, 39], "900 K": [0.038, 0.38, 3.8, 36]}, "conductivity_over_relaxation_time_by_axis_1e18_per_ohm_m_s": {"a": {"300 K": [0.0034, 0.033, 0.32, 2.0], "600 K": [0.002, 0.02, 0.19, 1.4], "900 K": [0.0014, 0.014, 0.14, 1.1]}, "b": {"300 K": [0.064, 0.64, 6.3, 60], "600 K": [0.059, 0.59, 5.8, 56], "900 K": [0.055, 0.55, 5.5, 53]}, "c": {"300 K": [0.067, 0.67, 6.7, 63], "600 K": [0.061, 0.61, 6.1, 58], "900 K": [0.057, 0.57, 5.7, 55]}}, "fermi_level_above_the_conduction_band_bottom_eV": {"300 K": [-0.14, -0.08, -0.01, 0.08], "600 K": [-0.33, -0.21, -0.09, 0.05], "900 K": [-0.54, -0.36, -0.18, 0.02]}, "conductivity_mass_in_electron_masses": {"300 K": [0.63, 0.63, 0.63, 0.67], "600 K": [0.69, 0.69, 0.7, 0.73], "900 K": [0.75, 0.75, 0.75, 0.78]}, "seebeck_mass_in_electron_masses": {"300 K": [4.2, 4.2, 4.2, 4.3], "600 K": [3.8, 3.8, 3.8, 3.5], "900 K": [3.2, 3.2, 3.2, 2.9]}, "highest_power_factor_over_relaxation_time_1e10_W_per_m_K2_s": {"300 K": 59, "600 K": 110, "900 K": 130}, "doping_at_that_power_factor_per_cm3": {"300 K": 7e+20, "600 K": 9e+20, "900 K": 1e+21}, "seebeck_coefficient_at_that_power_factor_microvolt_per_K": {"300 K": -145, "600 K": -174, "900 K": -189}, "gap_of_these_bands_eV": 2.49}, "structure": {"cell": {"a": 13.27, "b": 5.95, "c": 5.945}, "sites": [["La", "8d", 0.1612, 0, 0], ["O", "8e", 0.25, 0.2442, 0.25], ["S", "8f", 0, 0.1247, 0.625]], "relaxed_in": "r²SCAN", "starting_structure": "a calculated one from the Materials Project"}, "ground_state": {"method": "r²SCAN", "program": "dft", "energy_above_hull_meV_per_atom": 0, "magnetic_order": "none"}, "notes_on_the_results": {"notes": ["The bands are r²SCAN's, corrected by a fit to HSE06's own levels at 38 k-points. Near the edges the fit misses a point that is left out of it by about 4 meV, on average.", "The bands have a gap of 2.49 eV, against a gap of 1.83 eV in r²SCAN with spin–orbit coupling. HSE06 places f bands only roughly, so these results would be unreliable if the narrow f bands of La lay near a band edge, which this calculation doesn't tell.", "Within 0.3 eV of their bottom, the conduction bands have minima at a point near k = (0.99, 0.24, 0.27) (4 valleys) and at the zone-boundary point k = (0.5, 0.5, 0) (2 valleys, 0.14 eV higher). Here k is in the reciprocal axes of the conventional cell. Valleys with a barrier of under 15 meV between them count as one.", "The values without an axis are for grains of all orientations side by side. It can conduct under 5% as well along a as it does at best, so the coefficient there is of little use.", "The highest power factor is sought among the dopings of 10¹⁷ to 10²¹ per cm³ that give the coefficient the carriers' own sign, and leave the Fermi level within 0.5 eV of the gap. At 900 K it is still rising at one of those limits.", "The remaining notes are on the crystal's structure and ground state.", "The crystal's relaxation began in space group Pbcm with 24 atoms in the primitive cell, and ended within 0.03 Å of the higher symmetry of space group Cmce."]}, "run_times": {"this_property": ["r²SCAN+SOC single point with band energies, 9 runs (12 atoms, 36 k-points): from 10 s (bands at 6 k-points) to 45 s (bands at 127 k-points) on 16 vCPUs (AMD EPYC), summing to 4.0 min.", "Gaussian-process model of a hybrid's correction to the bands, 3 runs: 2 s each on 4 vCPUs (AMD EPYC), summing to 6 s.", "HSE06+SOC single point with band energies, 2 runs (12 atoms, 3×3×3 k-mesh, light settings): 1.7 min (bands at 12 k-points) and 1.8 min (bands at 18 k-points) on 16 vCPUs (AMD EPYC).", "BoltzTraP2, band interpolation and Boltzmann transport (12 atoms, 4 bands, 517 irreducible k-points): 5 s on 4 vCPUs (AMD EPYC).", "BoltzTraP2, band interpolation and search for valleys (12 atoms, 4 bands, 517 irreducible k-points): 3 s on 4 vCPUs (AMD EPYC).", "Together these used 2.0 vCPU-hours."]}}